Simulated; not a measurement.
{"formula": "Rb2AgRuBr6", "space_group": "C2/m", "property": "orbital make-up of the electronic states", "method": {"name": "r²SCAN+rVV10, with Löwdin's projections of the states", "program": "our DFT code", "known_error": "In our tests on 61 crystals, our DFT code and VASP agreed within 0.05 eV on a centre and 1 point on a share nine times in ten, but another choice of orbitals often changes a share by 10 to 60% of itself, and typically moves a centre by 0.1 eV, or by 0.3 for an early metal's d and 0.7 for a metal's p."}, "notes": ["Our DFT code projects the states on free atoms' orbitals, made orthogonal by Löwdin's method, and our own script averages over energy, so counts and shares are approximate.", "A shell's centre is the mean energy of the middle 80% of its filled states, over all its element's atoms, and its marks are the means around their 10% and 90% points. Its count includes its share of the bonds, so a formally empty shell has one too.", "Energies are from the valence-band top, and states are counted down to −12 eV, or −17 for Rb 4p and Br 4p. A shell may have gaps between its marks, so its centre is a mean and needn't be a level. Weight in a distant band can pull a mark far out, and the centre too.", "The shares of the highest filled and the lowest empty state are means over any states that are degenerate with them. Those within 0.3 eV can differ, since a flatter band nearby can outweigh that state.", "The rest of the states lies in shells that aren't named, such as most elements' outer s, or in no orbital, as between the atoms. Most metals' empty p shells aren't projected on, so their neighbours' counts and shares take in part of that weight.", "These states are calculated without spin–orbit coupling, which would split Br 4p and Rb 4p.", "The remaining notes are on the crystal's structure and ground state.", "Without a U, the gap in r²SCAN+rVV10 of a compound with moments on an open d shell can be several times too narrow.", "r²SCAN+rVV10 can choose the wrong magnetic order, or give one to a crystal that really has none."], "caution": "The crystal's structure or ground state is in some doubt; see the notes after the results.", "values": {"filled_shells": {"Rb 4p": {"electrons_per_atom": 6.0, "centre_eV": -10.56, "lower_mark_eV": -10.6, "upper_mark_eV": -10.5}, "Ag 4d": {"electrons_per_atom": 9.9, "centre_eV": -2.62, "lower_mark_eV": -4.0, "upper_mark_eV": -0.9}, "Ru 4d": {"electrons_per_atom": 6.8, "centre_eV": -2.17, "lower_mark_eV": -4.4, "upper_mark_eV": -0.2}, "Br 4p": {"electrons_per_atom": 5.5, "centre_eV": -2.87, "lower_mark_eV": -4.5, "upper_mark_eV": -1.1}}, "shares_within_0.3_eV_of_the_valence_band_top_percent": {"Ru 4d": 66, "Br 4p": 28, "Ag 4d": 3, "the rest": 2}, "shares_within_0.3_eV_of_the_conduction_band_bottom_percent": {"Ru 4d": 76, "Br 4p": 20, "Ag 4d": 1, "the rest": 2}, "shares_of_the_highest_filled_state_percent": {"Ru 4d": 55, "Br 4p": 37, "Ag 4d": 6, "the rest": 1}, "shares_of_the_lowest_empty_state_percent": {"Ru 4d": 78, "Br 4p": 19, "Ag 4d": 1, "the rest": 2}}, "structure": {"cell": {"a": 12.351, "b": 7.291, "c": 6.865, "beta": 100.67}, "sites": [["Rb", "4i", 0.3311, 0, 0.2548], ["Ag", "2a", 0, 0, 0], ["Ru", "2c", 0, 0, 0.5], ["Br", "4i", 0.1672, 0, 0.7807], ["Br", "8j", 0.0865, 0.2445, 0.3177]], "relaxed_in": "r²SCAN+rVV10", "starting_structure": "a calculated one, made by putting other elements into a structure from the Materials Project or the Crystallography Open Database and relaxing it with the learned potential PET-OMat"}, "ground_state": {"method": "r²SCAN+rVV10", "program": "our DFT code", "energy_above_hull_meV_per_atom": 23, "magnetic_order": "antiferromagnetic"}, "notes_on_the_results": {"notes": ["The highest energy at which Rb 4p holds most of the states is −10.50 eV, and the next band begins 5.15 eV above that.", "The remaining notes are on the crystal's structure and ground state.", "The crystal's relaxation began in space group P-3m1 with 10 atoms in the primitive cell, and didn't keep that symmetry.", "The ground state leaves out spin–orbit coupling, which is strong on Ru, and can change or remove the moments, and with them the order and any gap."]}, "run_times": {"this_property": ["Our DFT code, r²SCAN+rVV10 single point with density of states (20 atoms, 60 k-points, 378-point k-mesh for the density of states, spin-polarised): 5.7 min on 16 vCPUs (Intel Xeon)."]}}